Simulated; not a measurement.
{"material": "amorphous Ti₄₉Hf₂₈Ta₂₃ oxide", "nominal_atomic_percent": {"Hf": 8.99, "O": 67.9, "Ta": 7.38, "Ti": 15.73}, "how_its_cells_were_made": "The learned potential PET-MAD-S 1.6 cooled 6 melts of about 100 atoms (starting temperature 3600 to 4400 K) at 80 to 97 K/ps, with its pressure corrected to DFT's, to 45% of their starting temperature, and then to 300 K in a few ps. VASP, in r²SCAN+rVV10 without spin, then relaxed each glass's atoms and volume at 0 K. Springs kept the hot anions from pairing. So fast a quench leaves more disorder than a real glass has, and the composition may really crystallise or unmix.", "cell": "Number 5 of 6. One cell's values scatter about the glass's.", "atoms_in_the_cell": {"Hf": 9, "O": 70, "Ta": 8, "Ti": 16}, "structure": {"method": "A learned potential's quench, last relaxed in r²SCAN+rVV10 by our DFT code.", "cubic_cell_side_angstrom": 10.726, "positions_angstrom": {"Hf": [[2.55, 7.66, 8.86], [6.6, 2.49, 4.6], [6.85, 5.25, 7.34], [0.17, 10.39, 8.42], [5.21, 3.54, 9.56], [7.16, 5.69, 4.01], [2.14, 4.65, 10.5], [0.19, 6.0, 4.75], [3.58, 2.12, 2.27]], "O": [[2.7, 2.65, 6.46], [0.79, 9.88, 6.54], [6.0, 1.65, 6.33], [4.06, 8.35, 10.08], [4.18, 0.14, 2.29], [5.43, 1.99, 3.05], [1.69, 2.03, 2.99], [6.06, 6.65, 5.71], [5.84, 7.13, 0.64], [0.65, 8.72, 1.33], [7.99, 8.51, 5.94], [10.54, 6.92, 6.67], [2.06, 5.7, 8.39], [7.83, 1.38, 3.22], [9.6, 1.62, 8.21], [3.0, 3.36, 9.05], [2.77, 10.66, 0.2], [2.21, 6.62, 3.99], [6.66, 4.27, 5.51], [3.48, 10.47, 8.39], [6.46, 3.7, 0.61], [9.04, 7.9, 0.82], [6.99, 1.18, 0.94], [2.64, 8.03, 6.77], [2.72, 4.23, 1.8], [6.92, 7.75, 3.5], [0.17, 6.65, 2.57], [9.11, 2.83, 0.11], [6.39, 5.45, 9.43], [1.14, 4.57, 6.12], [0.32, 4.0, 9.01], [0.01, 8.08, 4.48], [4.83, 4.39, 7.67], [7.3, 3.83, 3.09], [3.48, 3.38, 4.06], [3.1, 8.08, 2.07], [0.29, 4.86, 0.88], [1.01, 4.35, 3.69], [4.5, 7.02, 8.01], [7.46, 6.0, 1.9], [4.24, 5.08, 10.66], [5.79, 9.34, 1.41], [1.29, 1.31, 8.88], [1.13, 8.91, 9.18], [7.24, 0.27, 8.09], [3.59, 5.4, 5.68], [6.32, 10.33, 4.19], [3.69, 0.22, 5.85], [9.73, 2.8, 2.63], [8.42, 2.09, 5.58], [9.42, 10.32, 5.04], [1.96, 9.6, 3.97], [5.78, 9.4, 6.86], [4.37, 8.43, 4.88], [7.04, 3.23, 8.38], [10.33, 0.2, 2.56], [1.26, 2.62, 0.35], [4.96, 5.45, 2.88], [8.03, 9.73, 2.05], [1.79, 6.68, 10.67], [4.84, 1.67, 8.69], [8.81, 4.92, 7.45], [4.1, 2.25, 0.3], [9.0, 5.7, 4.54], [9.32, 9.29, 7.85], [0.29, 1.85, 5.18], [9.99, 0.02, 10.36], [6.77, 8.91, 9.58], [10.06, 6.44, 9.57], [7.15, 7.19, 7.96]], "Ta": [[9.63, 1.11, 4.11], [3.89, 9.35, 1.07], [2.93, 4.34, 7.22], [5.79, 7.31, 9.42], [7.86, 1.86, 7.45], [7.89, 2.69, 1.56], [9.78, 9.76, 1.18], [3.1, 1.23, 9.56]], "Ti": [[9.9, 8.71, 5.99], [4.22, 7.09, 6.08], [0.02, 6.73, 0.67], [4.9, 0.34, 7.21], [2.5, 9.59, 5.66], [7.48, 9.08, 7.82], [1.65, 2.97, 4.93], [5.8, 5.35, 1.22], [10.55, 2.47, 9.73], [10.35, 5.6, 8.06], [1.41, 8.08, 3.01], [3.19, 5.08, 3.43], [6.25, 0.21, 2.41], [7.3, 7.98, 1.67], [6.3, 8.76, 5.01], [0.64, 3.36, 2.07]]}}, "density": {"method": "The volume that VASP's r²SCAN+rVV10 gave after the learned potential's quench.", "known_error": "It was 4% from the measured density (root mean square) in 45 oxide glasses and dense films.", "g_per_cm3": 6.65}, "thermal_conductivity": {"method": "Calculated by the harmonic theory of Allen and Feldman, in r²SCAN+rVV10 without spin, by our plane-wave PAW DFT code. That relaxed the cell's atoms again at its volume, to 0.003 eV/Å, and found its force constants by perturbation theory, at 500 eV and Γ. They were interpolated to 4×4×4 wavevectors, with the long-ranged forces of the Born charges. A mode's diffusivity sums its couplings to the others by the heat flux, and we gave that sum's delta function a Gaussian's standard deviation of 1.2 meV, which is four spacings of the lower half of the modes. The modes have Bose–Einstein statistics, and the structure is frozen at every temperature. Anharmonicity, the long free paths of sound waves, any electrons' heat and a film's interfaces are left out.", "known_error": "It usually reads low, and it failed its check on films. For about 55 bulk oxide glasses at room temperature, it gave a median 0.8 of the measured value, and 0.65 to 1.1 for eight in ten. About a quarter of those were measured as diffusivities, which we multiplied by our own heat capacities. For 19 oxide and nitride films the median was 0.8 too, but that range was 0.5 to 1.6, and it predicted the changes between one laboratory's films no better than assuming none. In–Zn and In–Ga–Zn oxides read 0.45 to 0.75, and no oxide of Hf or Zr could be checked. Other temperatures are nearly unchecked, and the cold values can be much lower still, as Si₃N₄'s was at 100 K.", "at_300_k_w_per_m_k": 0.872, "along_x_y_and_z_at_300_k_w_per_m_k": [0.816, 0.908, 0.893], "by_temperature_w_per_m_k": {"100 K": 0.392, "150 K": 0.566, "200 K": 0.7, "250 K": 0.8, "300 K": 0.872, "400 K": 0.966, "500 K": 1.02, "600 K": 1.05}}, "dielectric_response": {"method": "Perturbation theory in r²SCAN+rVV10 by our DFT code, on a shifted 2×2×2 mesh, with the ions' part from the harmonic modes at Γ. One soft mode can dominate that part in a cell.", "known_error": "These weren't themselves checked against measurements. In 356 oxide cells both constants were a median 2% above those of a method in VASP, whose static constant erred by about 25% against measured oxides. That one was 1.6 to 1.8 times too high for five of nine films with much La or Zr, and only 0.4 to 0.6 of the four highest measured constants, those of Nb₂O₅, SrTa₂O₆, LaLuO₃ and a bismuth borate.", "electronic_dielectric_constant": 4.97, "static_dielectric_constant": 23.2, "mean_born_charges_e": {"Hf": 5.25, "O": -2.54, "Ta": 6.0, "Ti": 5.18}}, "run_times": ["r²SCAN+rVV10 relaxation, perturbation theory with a field and Allen–Feldman sums in our DFT code (103 atoms): 658 s on 16 vCPUs (AMD EPYC)."]}